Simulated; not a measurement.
{"material": "amorphous Al₈₆Hf₁₄ oxynitride with 26% N", "family": "amorphous high-κ oxides", "design": {"base": "Al", "second": "Hf", "second_percent": 14, "third": null, "third_percent": 0, "fourth": null, "fourth_percent": 0, "nitrogen": 26}, "nominal_atomic_percent": {"Al": 35.99, "Hf": 5.86, "N": 15.12, "O": 43.03}, "method": "The learned potential PET-MAD-S 1.6 cooled 6 melts of about 99 atoms (starting temperature 3400 to 4000 K) at 75 to 88 K/ps, with its pressure corrected to DFT's, to 45% of their starting temperature, and then to 300 K in a few ps. r²SCAN+rVV10 then relaxed each glass's atoms and volume at 0 K. Springs kept the hot anions from pairing. So fast a quench leaves more disorder than a real glass has, and the composition may really crystallise or unmix. VASP then calculated the cells in r²SCAN+rVV10 at one k-point, without spin. A cell counts as relaxed if no force is over 0.15 eV/Å. A learned potential proposes how the ions follow a strain or a field, and directions in which it slides are pinned. That can leave one cell's modulus a fifth too high. The moduli are Voigt's averages, an upper bound. Neighbours are counted within 1.32 times the cation's usual distance to its three nearest anions, and their means are over the cations. The mean bond length averages each kind of bond's median. The formation energy is from the elements' crystals and molecules, whose runs had their own cutoff and k-meshes, with no correction. The electrons' responses are plain r²SCAN's. The spectrum is of independent electrons on a finer mesh, with the empty bands raised by HSE06's shift. Tauc's line is fitted where α is 30,000 to 200,000 per cm, and no gap is given where it ends well below the cells' lowest transitions. The index is at 633 nm, from ε∞ in a finite field, with that spectrum's dispersion.", "check_against_measurements": {"summary": "Against measurements on dense films and bulk glasses of oxides and oxynitrides, this method's mean error, and its root-mean-square error in a change, were: density 1% low and 5% (45 cases); Young's modulus 18% low and 21% (29 cases); index 1% high and 3% (34 cases); dielectric constant κ 3% low and 37% (76 cases); Tauc gap 13% low and 23% (31 cases, and 1 with no value). Over amorphous materials of all sorts, they were 1% high and 2% for 50 bond lengths, and 1% high and 13% for 53 coordination numbers. No formation energy or thermal conductivity was compared.", "properties": {"density": {"bar": "met", "least_change_taken_as_resolved": "12%"}, "Young's modulus": {"bar": "missed, with an error in a change of 21% (23% among films), against a bar of 11% and 64% for predicting no change", "least_change_taken_as_resolved": "26%"}, "refractive index": {"bar": "missed, with an error in a change of 4.1% among films, against a bar of 3.5% and 19% for predicting no change", "least_change_taken_as_resolved": "7%"}, "dielectric constant κ": {"bar": "missed, with an error in a change of 37% (45% among films), against a bar of 15% and 90% for predicting no change", "least_change_taken_as_resolved": "57%"}, "Tauc gap": {"bar": "missed, with an error in a change of 23%, against a bar of 9% and 39% for predicting no change", "least_change_taken_as_resolved": "26%"}, "mean bond length": {"bar": "missed, with an error in a change of 2.7% among films, against a bar of 2% and 22% for predicting no change", "least_change_taken_as_resolved": "4%"}, "mean coordination number": {"bar": "missed, with an error in a change of 13% (15% among films), against a bar of 10% and 69% for predicting no change", "least_change_taken_as_resolved": "17%"}}}, "density_g_per_cm3": {"mean": 4.374, "standard_error": 0.045, "cells": 6}, "youngs_modulus_gpa": {"mean": 180.701, "standard_error": 3.727, "cells": 6}, "refractive_index": {"mean": 1.883, "standard_error": 0.009, "cells": 4}, "static_dielectric_constant": {"mean": 10.95, "standard_error": 0.324, "cells": 4}, "tauc_gap_ev": {"mean": 4.435, "standard_error": 0.168, "cells": 4}, "mean_coordination": {"mean": 4.606, "standard_error": 0.04, "cells": 6}, "mean_bond_length_angstrom": {"mean": 1.885, "standard_error": 0.005, "cells": 6}, "formation_energy_ev_per_atom": {"mean": -2.757, "standard_error": 0.004, "cells": 6}, "reuss_lower_bound_on_youngs_modulus_gpa": 169.178, "neighbours": {"Al": {"N": {"number": 1.299, "median_distance_angstrom": 1.868}, "O": {"number": 3.089, "median_distance_angstrom": 1.814}}, "Hf": {"N": {"number": 1.943, "median_distance_angstrom": 2.154}, "O": {"number": 4.0, "median_distance_angstrom": 2.12}}, "N": {"Al": {"number": 3.089, "median_distance_angstrom": 1.868}, "Hf": {"number": 0.756, "median_distance_angstrom": 2.154}}, "O": {"Al": {"number": 2.582, "median_distance_angstrom": 1.814}, "Hf": {"number": 0.547, "median_distance_angstrom": 2.12}}}, "spectrum": {"note": "Near and below the gap it includes the defect states that so fast a quench leaves.", "photon_energy_ev": [3.4, 3.9, 4.4, 4.9, 5.4, 5.9, 6.4, 6.9, 7.4], "epsilon_2": [0.0, 0.006, 0.046, 0.112, 0.361, 0.782, 1.187, 1.679, 2.136]}, "notes_on_the_results": {"remarks": ["HSE06's highest filled and lowest empty levels at Γ, which may be a defect's, lie 4.20, 4.23, 4.52, 3.79 eV apart in the cells. It puts the six levels on each side of the gap 0.96 eV further apart, on average, than r²SCAN does.", "Tauc's line is fitted to the cells' mean r²SCAN spectrum of independent electrons, raised by that much, where α is 30,000 to 200,000 cm⁻¹. α first reaches 10,000 cm⁻¹ at 4.85 eV and 100,000 cm⁻¹ at 5.85 eV.", "The cells' own indices are 1.902, 1.895, 1.861, 1.875, and those cells' mean density is 4.377 g/cm³."]}, "run_times": ["melt and quench on the learned potential PET-MAD-S 1.6 (with VASP's single points, to correct its pressure), 6 runs (98 to 103 atoms): 4,497 to 4,785 s each on 4 vCPUs (AMD EPYC).", "r²SCAN+rVV10 relaxation in VASP, 6 runs (98 to 103 atoms): 131 to 346 s each on 16 vCPUs (AMD EPYC, Intel Xeon).", "r²SCAN response to a field in VASP, 4 runs (98 to 100 atoms): 561 to 904 s each on 16 vCPUs (AMD EPYC, Intel Xeon).", "r²SCAN+rVV10 force constants in VASP, 4 runs (98 to 100 atoms): 369 to 542 s each on 16 vCPUs (AMD EPYC, Intel Xeon).", "r²SCAN+rVV10 elastic constants in VASP, 6 runs (98 to 103 atoms): 464 to 977 s each on 16 vCPUs (AMD EPYC, Intel Xeon).", "HSE06 levels in VASP, 4 runs (98 to 100 atoms): 99 to 140 s each on 16 vCPUs (AMD EPYC, Intel Xeon).", "r²SCAN optical spectrum in VASP, 4 runs (98 to 100 atoms): 264 to 333 s each on 16 vCPUs (Intel Xeon)."]}